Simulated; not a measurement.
{"material": "Im-3m W(110) on P6/mmm YSi₂(10-11)", "family": "joints between two conductors", "design": {"substrate": "YSi2 P6/mmm", "film": "W", "fit": 1}, "method": "One abrupt interface between two stoichiometric slabs in vacuum, at 0 K, with the film strained to the substrate. Indices are on the axes of each space group's standard setting. Each crystal was relaxed beforehand in r²SCAN+rVV10 in VASP. The learned potential PET-MAD ranked its faces and endings, and with D3 chose the arrangement, and but for magnetic metals and some other magnets set the film's thinning and inner displacements and each slab's far face, which DFT holds as they are. r²SCAN+rVV10 in our DFT code (PAW, 480 eV, dipole correction) relaxed up to 6 Å on each side of the interface, and the same atoms of each slab alone, for up to three pairs of endings. The values are those of the pair with the highest work of separation less the cost of its two cuts, which is the potential's less what the bare slabs gain in DFT.", "check_against_measurements": {"summary": "The works were compared with published values for 30 pairs. The 6 pairs of solid elements, whose values rest on estimated surface energies, were 0.27 J/m² off (root mean square), but the 24 of a metal on a carbide, nitride or boride, mostly measured as liquid drops and then raised by 28% (the median by which the solid metals' calculated surface energies exceed their liquids' measured surface tensions), were 1.3 J/m² too high on average, and their differences hardly beat predicting none (1.15 against 1.26 J/m²). The work functions of 41 faces, nearly all of elements, were 0.31 eV off, and 0.11 eV too low on average. Works between other compounds, and the distance, are unchecked. About a fifth of the library was added after this comparison: most of its magnets, ordered alloys and semimetals, every crystal of over 24 atoms, and those with Pr, Nd or a noble gas.", "properties": {"work of separation": {"bar": "missed, with an error in a change of 1.18 J/m², against a bar of 0.45 and 1.44 for predicting no change", "least_change_taken_as_resolved": "1.45 J/m²"}, "contact potential": {"bar": "missed, with an error in a change of 0.41 eV, against a bar of 0.30 and 0.82 for predicting no change", "least_change_taken_as_resolved": "0.45 eV"}}}, "warnings": ["Nothing tests how far the two crystals would react in time, or whether this interface could be grown. Other faces, endings or oxygen contents can give very different values."], "substrate": {"formula": "YSi2", "space_group": "P6/mmm", "lattice_lengths_A": [4.067, 4.067, 3.975], "face": "(10-11)", "cells_in_the_ending": 1, "outer_planes_before_relaxing": "Si, Y at 0.4 Å, Si at 0.9 Å, Si at 2.6 Å", "on_the_relaxed_bare_face": "each element's outermost atom lies at a depth of 0.0 Å for Si and 0.7 Å for Y", "bare_work_function_eV": 4.09}, "film": {"formula": "W", "space_group": "Im-3m", "lattice_lengths_A": [3.159, 3.159, 3.159], "face": "(110)", "cells_in_the_ending": 1, "outer_planes_before_relaxing": "W, W at 2.2 Å", "note": "The lattice lengths are the unstrained crystal's, and the bare levels the strained film's.", "bare_work_function_eV": 4.9}, "fit": "6 cells of W(110) on 2 of YSi₂(10-11), with [1-1-1] along [11-2-3], in 43.2 Å² and 66 atoms; the film is strained by +4.0% and −1.9% in the plane and −0.7% along its normal", "values": {"work_of_separation_J_per_m2": 3.83, "shortest_distance_across_A": 2.46, "contact_potential_eV": 0.81}, "standard_errors": {}, "definitions": {"work_of_separation_J_per_m2": "The energy to part the interface into two relaxed slabs, with the film still strained.", "shortest_distance_across_A": "The shortest distance between an atom of the substrate and one of the film.", "contact_potential_eV": "The film's work function less the substrate's, on the bare faces that join."}, "search": ["the learned potential PET-MAD, with D3's dispersion, relaxed 32 placings, and has a work of separation of 3.94 J/m² for this one", "YSi₂ ends, before relaxing and in one cell of its face, in Si, Y at 0.4 Å, Si at 0.9 Å, Si at 2.6 Å"], "other_endings": [], "bonding": "shortest distance across 2.46 Å (W–Si, the film's atom first); contacts within 1.17 times their covalent radii and 0.7 Å of both atoms' shortest: W–Si 25.5 per nm² at 2.46–3.18 Å, W–Y 6.9 per nm² at 2.91–3.28 Å", "structure": {"cell_A": [[-2.033, 5.311, 0.0], [-6.1, -5.311, 0.0], [0.0, 0.0, 38.4]], "symbols": "Si Y Si Si Y Si Si Y Si Si Y Si Si Y Si Si Y Si Si Y Si Si Y Si Si Y Si Si Y Si W W W W W W W W W W W W W W W W W W W W W W W W W W W W W W W W W W W W", "substrate_atoms": 30, "positions_from_the_learned_potential_A": [[-2.03, 3.54, 6.93], [-6.11, -3.92, 7.65], [-6.1, -0.86, 7.75], [-2.03, 0.49, 9.71], [-2.03, 3.59, 10.12], [-6.1, -3.99, 10.56], [-6.1, -2.4, 12.29], [-2.03, 0.64, 12.73], [-2.03, 3.68, 13.17], [-0.1, -0.08, 14.94], [-6.09, -2.36, 15.36], [-2.05, 0.92, 16.01], [-2.06, 2.02, 18.33], [-4.13, -0.14, 17.84], [-6.05, -2.29, 18.56], [-4.07, -1.77, 6.93], [-4.07, 1.39, 7.65], [-2.03, -0.86, 7.75], [-6.1, 0.49, 9.71], [-4.06, -1.72, 10.12], [-4.06, 1.32, 10.56], [-4.07, 2.91, 12.29], [-6.1, 0.64, 12.73], [-4.07, -1.63, 13.17], [-3.97, -0.04, 14.91], [-4.1, 2.98, 15.37], [-6.09, 0.65, 15.69], [-4.09, -3.23, 17.52], [-1.99, 5.18, 17.83], [-4.14, 3.05, 18.44], [-3.33, -2.42, 31.47], [-6.21, 1.56, 29.34], [-3.33, -2.42, 27.12], [-6.21, 1.56, 24.9], [-3.33, -2.43, 22.66], [-6.21, 1.57, 20.28], [-4.34, 0.23, 31.47], [-5.19, -1.1, 29.34], [-4.34, 0.23, 27.12], [-5.19, -1.1, 24.9], [-4.36, 0.26, 22.7], [-5.22, -1.06, 20.54], [-1.63, 0.23, 31.47], [-2.48, -1.1, 29.34], [-1.63, 0.23, 27.12], [-2.48, -1.1, 24.9], [-1.63, 0.23, 22.73], [-2.5, -1.05, 20.55], [-7.05, 0.23, 31.47], [-1.8, 4.22, 29.34], [-7.05, 0.23, 27.12], [-1.8, 4.21, 24.9], [-7.05, 0.25, 22.66], [-1.82, 4.14, 20.55], [-2.65, 2.89, 31.47], [-3.5, 1.56, 29.34], [-2.65, 2.89, 27.12], [-3.5, 1.56, 24.91], [-2.64, 2.88, 22.7], [-3.48, 1.55, 20.49], [-6.04, -2.42, 31.47], [-0.78, 1.56, 29.34], [-6.04, -2.42, 27.12], [-0.78, 1.56, 24.91], [-6.02, -2.43, 22.69], [-0.76, 1.51, 20.52]], "relaxed_positions_A": [[-2.03, 3.54, 6.93], [-6.11, -3.92, 7.65], [-6.1, -0.86, 7.75], [-2.03, 0.49, 9.71], [-2.03, 3.59, 10.12], [-6.1, -3.99, 10.56], [-6.1, -2.4, 12.29], [-2.03, 0.64, 12.73], [-2.03, 3.68, 13.17], [-0.15, -0.14, 14.98], [-6.08, -2.41, 15.32], [-2.07, 0.88, 16.01], [-2.06, 1.95, 18.33], [-4.15, -0.19, 17.83], [-6.06, -2.29, 18.61], [-4.07, -1.77, 6.93], [-4.07, 1.39, 7.65], [-2.03, -0.86, 7.75], [-6.1, 0.49, 9.71], [-4.06, -1.72, 10.12], [-4.06, 1.32, 10.56], [-4.07, 2.91, 12.29], [-6.1, 0.64, 12.73], [-4.07, -1.63, 13.17], [-3.96, -0.09, 14.92], [-4.11, 2.92, 15.33], [-6.12, 0.59, 15.68], [-4.13, -3.3, 17.53], [-2.04, 5.13, 17.85], [-4.2, 2.96, 18.49], [-3.3, -2.42, 31.5], [-6.18, 1.56, 29.38], [-3.3, -2.42, 27.16], [-6.18, 1.56, 24.93], [-3.31, -2.43, 22.69], [-6.19, 1.58, 20.32], [-4.31, 0.23, 31.5], [-5.16, -1.1, 29.38], [-4.32, 0.23, 27.16], [-5.16, -1.1, 24.94], [-4.33, 0.25, 22.73], [-5.19, -1.07, 20.57], [-1.6, 0.23, 31.5], [-2.45, -1.1, 29.38], [-1.6, 0.23, 27.16], [-2.45, -1.1, 24.93], [-1.61, 0.23, 22.75], [-2.44, -1.06, 20.56], [-7.03, 0.23, 31.5], [-1.77, 4.22, 29.38], [-7.03, 0.23, 27.16], [-1.77, 4.22, 24.93], [-7.03, 0.24, 22.7], [-1.78, 4.18, 20.59], [-2.62, 2.89, 31.5], [-3.47, 1.56, 29.38], [-2.62, 2.89, 27.16], [-3.47, 1.56, 24.94], [-2.62, 2.88, 22.73], [-3.46, 1.54, 20.53], [-6.01, -2.42, 31.5], [-0.76, 1.56, 29.38], [-6.01, -2.42, 27.16], [-0.76, 1.56, 24.94], [-5.99, -2.44, 22.73], [-0.76, 1.52, 20.55]], "largest_force_eV_per_A": 0.032}, "run_times": ["structure search with the learned potential PET-MAD and D3 (66 atoms): 106 s on 16 vCPUs (AMD EPYC).", "r²SCAN+rVV10 relaxation of a slab in our DFT code, 3 runs (30 to 66 atoms): 28 to 200 s each on 16 vCPUs (Intel Xeon).", "r²SCAN+rVV10 single point of a slab in our DFT code, 3 runs (30 to 66 atoms): 29 to 167 s each on 16 vCPUs (Intel Xeon)."]}